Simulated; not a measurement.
{"material": "amorphous Ti₇₃Pb₂₇ oxide", "nominal_atomic_percent": {"O": 63.37, "Pb": 9.89, "Ti": 26.74}, "how_its_cells_were_made": "The learned potential PET-MAD-S 1.6 cooled 6 melts of about 101 atoms (starting temperature 3100 to 3800 K) at 69 to 83 K/ps, with its pressure corrected to DFT's, to 45% of their starting temperature, and then to 300 K in a few ps. VASP, in r²SCAN+rVV10 without spin, then relaxed each glass's atoms and volume at 0 K. Springs kept the hot anions from pairing. So fast a quench leaves more disorder than a real glass has, and the composition may really crystallise or unmix.", "cell": "Number 6 of 6. One cell's values scatter about the glass's.", "atoms_in_the_cell": {"O": 64, "Pb": 10, "Ti": 27}, "structure": {"method": "A learned potential's quench, last relaxed in r²SCAN+rVV10 by our DFT code.", "cubic_cell_side_angstrom": 10.994, "positions_angstrom": {"O": [[3.56, 4.2, 6.58], [4.55, 9.16, 8.73], [8.41, 7.89, 0.97], [4.74, 5.5, 3.3], [8.86, 8.26, 3.65], [9.92, 5.71, 2.46], [4.12, 8.2, 2.73], [4.04, 9.17, 5.85], [8.02, 7.82, 9.02], [1.84, 2.57, 10.23], [6.61, 9.79, 10.01], [6.76, 2.71, 3.52], [9.34, 5.2, 7.61], [1.82, 9.6, 8.97], [9.35, 0.99, 5.82], [2.31, 6.67, 1.73], [5.08, 1.91, 7.48], [10.86, 7.18, 9.0], [6.75, 4.05, 9.68], [7.85, 2.75, 7.14], [3.09, 7.11, 7.7], [0.37, 1.1, 8.48], [3.36, 0.07, 7.65], [1.07, 0.32, 10.73], [2.21, 10.22, 3.63], [6.47, 7.89, 6.7], [6.23, 8.18, 4.05], [6.92, 0.77, 5.11], [10.23, 10.56, 1.79], [5.55, 6.67, 8.88], [2.61, 7.48, 4.46], [1.03, 4.59, 7.88], [1.96, 9.41, 1.17], [5.17, 7.19, 0.48], [4.05, 4.7, 9.08], [6.52, 1.38, 9.45], [4.28, 0.66, 5.32], [9.92, 3.52, 9.66], [8.63, 0.1, 8.27], [1.24, 5.1, 10.3], [4.58, 6.24, 5.68], [7.55, 0.51, 0.95], [6.26, 4.68, 7.15], [10.85, 2.36, 1.11], [1.6, 9.49, 6.32], [9.29, 1.43, 3.28], [8.55, 9.4, 5.98], [0.41, 8.01, 3.3], [9.82, 9.54, 10.11], [2.56, 2.38, 8.0], [1.97, 4.83, 4.3], [8.29, 3.12, 1.11], [4.99, 0.69, 2.55], [8.84, 3.77, 4.98], [4.3, 4.87, 0.67], [1.93, 1.36, 5.65], [10.93, 7.89, 0.66], [4.23, 2.95, 4.55], [7.94, 6.15, 5.29], [7.07, 5.44, 0.62], [9.45, 5.77, 10.52], [9.47, 1.01, 10.55], [3.85, 0.6, 10.12], [6.31, 10.37, 7.47]], "Pb": [[7.51, 4.95, 3.06], [0.09, 2.48, 6.66], [10.32, 10.14, 4.15], [2.0, 7.38, 10.33], [6.42, 9.06, 1.44], [10.64, 9.72, 7.91], [0.82, 6.55, 5.3], [2.65, 0.61, 1.55], [0.87, 4.57, 1.73], [5.93, 2.12, 0.9]], "Ti": [[6.36, 8.4, 8.41], [2.66, 10.62, 5.33], [2.23, 0.71, 9.13], [8.28, 4.34, 10.73], [3.55, 2.19, 6.37], [4.13, 6.37, 1.82], [0.14, 9.85, 0.44], [7.87, 10.95, 6.59], [4.46, 7.85, 4.71], [5.42, 1.46, 4.09], [7.84, 0.15, 9.95], [2.19, 8.38, 2.77], [10.68, 5.35, 8.99], [8.09, 4.71, 6.48], [3.7, 4.73, 4.73], [2.32, 3.97, 9.07], [9.24, 1.42, 1.43], [7.61, 7.94, 5.15], [8.3, 2.05, 4.63], [9.29, 7.69, 10.3], [4.5, 5.8, 7.53], [5.52, 5.56, 10.51], [9.83, 7.47, 2.25], [6.42, 3.01, 8.11], [3.01, 8.98, 7.64], [10.94, 2.08, 10.21], [5.05, 0.1, 8.66]]}}, "density": {"method": "The volume that VASP's r²SCAN+rVV10 gave after the learned potential's quench.", "known_error": "It was 4% from the measured density (root mean square) in 45 oxide glasses and dense films.", "g_per_cm3": 5.48}, "thermal_conductivity": {"method": "Calculated by the harmonic theory of Allen and Feldman, in r²SCAN+rVV10 without spin, by our plane-wave PAW DFT code. That relaxed the cell's atoms again at its volume, to 0.003 eV/Å, and found its force constants by perturbation theory, at 500 eV and Γ. They were interpolated to 4×4×4 wavevectors, with the long-ranged forces of the Born charges. A mode's diffusivity sums its couplings to the others by the heat flux, and we gave that sum's delta function a Gaussian's standard deviation of 1.1 meV, which is four spacings of the lower half of the modes. The modes have Bose–Einstein statistics, and the structure is frozen at every temperature. Anharmonicity, the long free paths of sound waves, any electrons' heat and a film's interfaces are left out.", "known_error": "It usually reads low, and it failed its check on films. For about 55 bulk oxide glasses at room temperature, it gave a median 0.8 of the measured value, and 0.65 to 1.1 for eight in ten. About a quarter of those were measured as diffusivities, which we multiplied by our own heat capacities. For 19 oxide and nitride films the median was 0.8 too, but that range was 0.5 to 1.6, and it predicted the changes between one laboratory's films no better than assuming none. In–Zn and In–Ga–Zn oxides read 0.45 to 0.75, and no oxide of Hf or Zr could be checked. Other temperatures are nearly unchecked, and the cold values can be much lower still, as Si₃N₄'s was at 100 K.", "at_300_k_w_per_m_k": 0.859, "along_x_y_and_z_at_300_k_w_per_m_k": [0.844, 0.857, 0.877], "by_temperature_w_per_m_k": {"100 K": 0.378, "150 K": 0.56, "200 K": 0.695, "250 K": 0.791, "300 K": 0.859, "400 K": 0.944, "500 K": 0.992, "600 K": 1.02}}, "dielectric_response": {"method": "Perturbation theory in r²SCAN+rVV10 by our DFT code, on a shifted 2×2×2 mesh, with the ions' part from the harmonic modes at Γ. One soft mode can dominate that part in a cell.", "known_error": "These weren't themselves checked against measurements. In 356 oxide cells both constants were a median 2% above those of a method in VASP, whose static constant erred by about 25% against measured oxides. That one was 1.6 to 1.8 times too high for five of nine films with much La or Zr, and only 0.4 to 0.6 of the four highest measured constants, those of Nb₂O₅, SrTa₂O₆, LaLuO₃ and a bismuth borate.", "electronic_dielectric_constant": 5.39, "static_dielectric_constant": 34.6, "mean_born_charges_e": {"O": -2.69, "Pb": 3.38, "Ti": 5.11}}, "run_times": ["r²SCAN+rVV10 relaxation, perturbation theory with a field and Allen–Feldman sums in our DFT code (101 atoms): 677 s on 16 vCPUs (AMD EPYC)."]}